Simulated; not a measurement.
{"formula": "SrIr2Zn2", "space_group": "I4/mmm", "property": "relaxed structure and formation energy", "method": {"name": "r²SCAN", "program": "our DFT code", "known_error": "On alloys and other crystals with few anions or none in our tests, it missed measured formation enthalpies by 0.05 eV per atom and volumes by 1.5% on average. Its competing phases and elements may have used any of our builds. Put on one zero, their energies agreed within 0.13 meV per atom in nine of ten, but about one magnetic run in fifty ended in another state."}, "notes": ["A learned potential took the relaxation's first steps, and DFT finished it. No distortion of lower symmetry was looked for, except any that an order of spins or orbitals brings, so the crystal may be unstable against one.", "The values with spin–orbit coupling rest on a further run, with no atom moved. All the others leave it out. In our tests on six compounds, our DFT code and VASP differed by 0.01 eV per atom on average in the coupling's effect on the formation energy.", "The hull is built from a list of measured and predicted phases of these elements, in the same method. Most of those were relaxed by a learned potential and then loosely by DFT, which in a few left the potential's cell as it was.", "In our tests the cohesive energies of 22 transition metals missed by 0.4 eV per atom on average, and a compound carries its elements' errors in proportion.", "The states at the Fermi level are averaged over about 0.1 eV.", "The formation energy is relative to fcc Sr (ferromagnetic in r²SCAN, unlike the real metal; the moments lower that metal by about 8 meV per Sr atom), fcc Ir and hcp Zn.", "Our list of phases has no other structure of this formula, so none was compared."], "structure": {"cell": {"a": 4.342, "c": 10.143}, "sites": [["Sr", "2a", 0, 0, 0], ["Ir", "4e", 0, 0, 0.3815], ["Zn", "4d", 0, 0.5, 0.25]], "relaxed_in": "r²SCAN", "before_relaxation": {"source": "a calculated one from the Open Quantum Materials Database", "space_group": "I4/mmm", "cell": {"a": 4.361, "c": 10.292}, "sites": [["Sr", "2a", 0, 0, 0], ["Ir", "4e", 0, 0, 0.3822], ["Zn", "4d", 0, 0.5, 0.25]]}}, "values": {"formation_energy_eV_per_atom": -0.316, "energy_above_hull_meV_per_atom": 67, "cohesive_energy_eV_per_atom": 4.11, "band_gap_eV": 0.0, "states_at_fermi_level_per_eV_per_atom": 0.22, "unenhanced_sommerfeld_coefficient_mJ_per_K2_per_mol_of_atoms": 0.51, "density_g_per_cm3": 10.47, "volume_Å3_per_atom": 19.12, "magnetic_order": "none", "formation_energy_with_spin_orbit_eV_per_atom": -0.3, "band_gap_with_spin_orbit_eV": 0.0, "states_at_fermi_level_with_spin_orbit_per_eV_per_atom": 0.18, "dimensions_of_bonding": 3, "is_polar": false, "nearest_neighbours_Å": {"Ir–Ir": 2.4, "Ir–Zn": 2.55, "Sr–Ir": 3.3}, "neighbours": {"Sr": "8 Ir at 3.30 Å and 8 Zn at 3.34 Å", "Ir": "1 Ir at 2.40 Å, 4 Zn at 2.55 Å and 4 Sr at 3.30 Å", "Zn": "4 Ir at 2.55 Å, 4 Zn at 3.07 Å and 4 Sr at 3.34 Å"}, "lowest_mixture_of_other_formulas": [{"formula": "SrIr2Zn3", "space_group": "P6/mmm", "share_of_atoms": 0.8, "formation_energy_eV_per_atom": -0.383, "structure_is_by_analogy": true}, {"formula": "SrIr2", "space_group": "P4_132", "share_of_atoms": 0.2, "formation_energy_eV_per_atom": -0.379, "structure_is_from": "our own calculations"}], "energy_above_that_mixture_meV_per_atom": 67}, "notes_on_the_results": {"notes": ["No lower state came from starting with parallel spins.", "It has no gap, as the valence and conduction bands overlap, by at least 0.32 eV.", "With spin–orbit coupling it has no gap, as the valence and conduction bands overlap by at least 0.24 eV. Without it there is none, as they overlap by at least 0.32 eV. The two overlaps come from different k-points, so a change in them needn't all be the coupling's."]}, "run_times": {"relaxation_and_ground_state": ["The learned potential PET-MAD, first guess at the structure, which DFT may not use (5 atoms): 13 s on 4 vCPUs (Intel Xeon).", "Our DFT code, r²SCAN single point, 5 runs (5 atoms): from 6 s (400 k-points, light settings) to 10 s (972 k-points) on 4 vCPUs (AMD EPYC), summing to 42 s.", "Our DFT code, r²SCAN relaxation (5 atoms, 400 k-points, 5 steps): 14 s on 4 vCPUs (AMD EPYC).", "Our DFT code, r²SCAN single point with band energies, 3 runs (5 atoms, 512 k-points): from 8 s (bands at 13 k-points) to 13 s (bands at 199 k-points) on 4 vCPUs (AMD EPYC), summing to 30 s.", "Our DFT code, r²SCAN single point with band energies (5 atoms, 512 k-points, bands at 650 k-points): 9 s on 16 vCPUs (AMD EPYC).", "Our DFT code, r²SCAN single point with density of states (5 atoms, 243 k-points, 1,944-point k-mesh for the density of states): 12 s on 4 vCPUs (AMD EPYC).", "Our DFT code, r²SCAN+SOC single point with density of states (5 atoms, 243 k-points, 1,944-point k-mesh for the density of states): 26 s on 16 vCPUs (AMD EPYC).", "Our DFT code, r²SCAN+SOC single point with band energies (5 atoms, 243 k-points, bands at 11 k-points): 13 s on 4 vCPUs (AMD EPYC).", "Together these used 18 vCPU-minutes."]}}